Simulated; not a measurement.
{"formula": "Pr2Co6Al19", "space_group": "C2/m", "property": "optical response and colour of a metal", "method": {"name": "r²SCAN", "program": "our DFT code", "known_error": "In our tests on 21 metals, its reflectance near 633 nm missed the measured one by 4 percentage points in the median, but by 19 to 28 in copper, TiN and AuAl₂, and in an earlier test by 38 in VN."}, "notes": ["The spectrum is that of independent particles, without local fields or spin–orbit coupling. The free electrons' damping isn't calculated, but taken as 0.1 eV. The transitions between bands are smeared by 0.1 eV, and their lifetimes, which would smooth peaks and dips, are left out.", "A reflectance is a flat surface's at normal incidence, and the colour is that of its mirror reflection in daylight. They and ε are means over polarisations. The film is free-standing and has that mean ε, and the sunlight is AM1.5G. The sphere is far smaller than the wavelength, and a value for a range is a mean over photon energy. The dip is the lowest clear local minimum from 390 to 750 nm, and its place is only rough.", "The 4f electrons of Pr are held in the core, so every transition from or to them is missing.", "The lowest plasmon is taken as the first energy at which ε₁ rises through zero with an ε₂ under 2, or under 5 if that zero is sharp. The strongest peak of energy loss can lie far higher. Over 8 eV ε₁ often grazes zero, so the plasmon can be many eV wide, and another zero could have counted. Its energy hasn't been tested against measurement.", "The remaining notes are on the crystal's structure and ground state.", "Pr is calculated as trivalent, with its 4f electrons held in the core, so their moment and levels are left out. Its PAW file is pslibrary's, regenerated with an added f projector that was set by agreement with VASP."], "values": {"unscreened_plasma_energy_of_free_electrons_eV": 2.21, "least_unscreened_plasma_energy_over_polarisations_eV": 1.23, "polarisation_of_plasmon_and_onset": "in the direction in which the crystal conducts best", "lowest_plasmon_eV": 16.3, "interband_onset_eV": null, "reflectance_percent": {"450 nm": 50, "550 nm": 51, "633 nm": 50, "650 nm": 50}, "permittivity_at_633_nm": {"ε1": 7.4, "ε2": 21}, "dip_in_reflectance": {"wavelength_nm": 460, "reflectance_percent": 50}, "interband_ε2": {"0.5 eV": 38, "0.75 eV": 38, "1 eV": 34, "1.25 eV": 31, "1.5 eV": 26, "2 eV": 21, "3 eV": 20, "5 eV": 12}, "colour_CIELAB": {"L*": 76, "a*": 0, "b*": 1, "C*": 1}, "sunlight_absorbed_by_an_opaque_piece_percent": 46, "daylight_through_a_10_nm_film_percent": 21, "width_of_hyperbolic_range_eV": 0.0, "absorption_of_a_small_sphere_in_water_um2_per_um3": {"400 to 700 nm": 11, "700 to 1350 nm": 4.5}, "mean_interband_ε2_from_800_to_2500_nm": 33}, "structure": {"cell": {"a": 17.526, "b": 12.029, "c": 8.18, "beta": 104.09}, "sites": [["Pr", "4i", 0.2202, 0, 0.227], ["Pr", "4i", 0.2213, 0, 0.7458], ["Co", "4i", 0.0607, 0, 0.4051], ["Co", "4i", 0.0609, 0, 0.9054], ["Co", "8j", 0.1154, 0.3008, 0.6695], ["Co", "8j", 0.12, 0.2998, 0.1878], ["Al", "4g", 0, 0.3296, 0], ["Al", "4i", 0.4136, 0, 0.8145], ["Al", "4i", 0.4198, 0, 0.364], ["Al", "8j", 0.0261, 0.3249, 0.3623], ["Al", "8j", 0.0516, 0.1169, 0.1549], ["Al", "8j", 0.0537, 0.1157, 0.6473], ["Al", "8j", 0.1338, 0.1767, 0.9421], ["Al", "8j", 0.1463, 0.1679, 0.4476], ["Al", "8j", 0.1584, 0.3875, 0.9479], ["Al", "8j", 0.1798, 0.3818, 0.464], ["Al", "8j", 0.2479, 0.2506, 0.7659]], "relaxed_in": "r²SCAN", "starting_structure": "a measured one from the Crystallography Open Database"}, "ground_state": {"method": "r²SCAN", "program": "our DFT code", "energy_above_hull_meV_per_atom": 0, "magnetic_order_without_4f_moments": "none"}, "notes_on_the_results": {"notes": ["The free electrons' plasma energy is 2.21 eV (3.2 along c, 1.7 along b and 1.2 perpendicular to the bc plane). The plasmon is given for light polarised in the direction in which the crystal conducts best. That polarisation's ε₁ first rises through zero at 0.68 eV, but with an ε₂ of 30 that is too damped to count as a plasmon. The lowest zero that is sharp, or has little loss, is the plasmon at 16.30 eV.", "For light polarised in the direction in which the crystal conducts best, the ε₂ of the transitions between bands is already over 1 at 0.3 eV, the lowest energy that is looked at, so no onset is given. A clear window, in which it stays under 1 just above the plasmon, is looked for only where the plasmon lies under 5 eV.", "At 633 nm, depending on the polarisation, the reflectance runs from 47 to 55%, a contrast of 9 points by the unrounded values.", "The absorption of a small sphere of it in water has no strong, clear peak between 0.5 and 5 eV, but rises to 43 μm² per μm³ by 5 eV. The sphere's plasmon needs ε₁ near −3.5 and a small ε₂.", "From 0.3 eV, the lowest energy that is looked at, to 0.67 eV, ε₁ is negative for one polarisation and positive for another, and that is the widest of several such stretches. But to count as hyperbolic it has to be larger in size than ε₂ in both, and no such range is 0.05 eV wide. Within that stretch it comes nearest at 0.44 eV, where ε is −49 + 44i along c and 41 + 44i perpendicular to the bc plane."]}, "run_times": {"this_property": ["Our DFT code, r²SCAN single point with independent-particle optics (54 atoms, 80 k-points, 20-point k-mesh for the optics, 514 bands, k·p interpolation between the k-points): 5.5 min on 16 vCPUs (AMD EPYC)."]}}